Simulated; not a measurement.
{"formula": "MnRhIr4", "space_group": "C2/m", "property": "plasma frequency and Fermi velocity", "method": {"name": "r²SCAN", "program": "The DFT code and BoltzTraP2 26.3.1", "known_error": "In our tests on 28 metals, its plasma frequencies missed the measured ones by 13% in the median and were mostly too high, most of all in the magnets Fe and FeSn, at 1.7 and 2.6 times the measured."}, "notes": ["The sums over the Fermi surface are at 300 K, without spin–orbit coupling. The plasma frequency is Drude's, unscreened. All electrons are taken to have one mean free path λ, which isn't calculated. Correlations that make electrons heavier are left out.", "These are the figures of the magnetic order that is given, and can change much with that order.", "The remaining notes are on the crystal's structure and ground state.", "r²SCAN can give a metal moments that are too large, or that the real one lacks, and can choose the wrong order."], "caution": "Some of these results are doubtful; see the notes after them.", "values": {"plasma_frequency_eV": 3.31, "rms_fermi_velocity_1e5_m_per_s": 2.59, "resistivity_times_mean_free_path_1e-16_ohm_m2": 13.0, "lowest_plasma_frequency_eV": 3.04, "highest_plasma_frequency_eV": 3.65, "resistivity_times_mean_free_path_along_best_axis_1e-16_ohm_m2": 11.2, "resistivity_times_mean_free_path_along_worst_axis_1e-16_ohm_m2": 14.8}, "structure": {"cell": {"a": 4.692, "b": 8.085, "c": 4.685, "beta": 109.5}, "sites": [["Mn", "2a", 0, 0, 0], ["Rh", "2d", 0, 0.5, 0.5], ["Ir", "4g", 0, 0.3326, 0], ["Ir", "4h", 0, 0.1659, 0.5]], "relaxed_in": "r²SCAN", "starting_structure": "a calculated one from the Alexandria database"}, "ground_state": {"method": "r²SCAN", "program": "dft", "energy_above_hull_meV_per_atom": 24, "magnetic_order": "antiferromagnetic"}, "notes_on_the_results": {"notes": ["The plasma frequency is 3.65 eV at 5° from the normal to the bc plane, 3.21 along b and 3.04 at 5° from c, with a root mean square of 3.31. On their own k-mesh, these sums have 0.87 states per eV and atom at the Fermi level.", "The resistivity times λ is 11.2 × 10⁻¹⁶ Ω m² at 9° from a, 13.5 along b and 14.8 at 9° from the normal to the ab plane, with a harmonic mean of 13.0.", "These figures aren't quite converged: between the two densest k-meshes that were used, the lowest, the middle and the highest plasma frequency differ by 0.10, 0.08 and 0.16 eV, and their root mean square by 3%.", "A check of the slopes at some points suggests that the interpolation makes the plasma frequency about 3% too low.", "The remaining notes are on the crystal's structure and ground state.", "A non-collinear magnetic order, of which none was calculated, is likely to be lower.", "In its magnetic order, a distortion shifts atoms by up to 0.02 Å, which is averaged out in the structure that is given."]}, "run_times": {"this_property": ["r²SCAN single point with band energies, 72 runs (24 atoms, 288 k-points, spin-polarised): from 83 s (bands at 160 k-points) to 3.8 min (bands at 266 k-points) on 16 vCPUs, summing to 3.4 h.", "BoltzTraP2, band interpolation and Boltzmann transport, 4 runs (24 atoms): from 5 s (34 bands, 78 irreducible k-points) to 17 s (36 bands, 1,278 irreducible k-points) on 4 vCPUs (AMD EPYC), summing to 33 s.", "BoltzTraP2, band interpolation and Boltzmann transport, 2 runs (24 atoms, 36 bands): 46 s (3,714 irreducible k-points) and 4.6 min (10,373 irreducible k-points) on 32 vCPUs (AMD EPYC).", "Together these used 57 vCPU-hours."]}}